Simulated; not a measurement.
{"property": "migration barrier of a dopant or an impurity", "host": "YOF", "host_structure": "rhombohedral", "guest": "Pd", "defect": "interstitial Pd", "charge": 0, "unpaired_electrons": 0, "choice_of_charge": "A rough first look in r²SCAN tried the charges +2, +1 and 0. This one was taken as the lowest of those over part of the gap. It needn't be the stable one at a given Fermi level.", "definition": "The highest point of the lowest path that was found on which the guest can travel without end in at least one direction, counted from the defect's lowest form (a form is a relaxed local minimum), at a fixed charge and spin. As for diffusion in equilibrium, the path needn't pass through that form, though a guest that starts there has to get out of it first. The guest may take a host atom's site while that atom stays beside it (within 3.3 Å for the lowest form, unless the path has a lower one, and about 4.7 Å on the way, or 0.3 Å more in the larger cell). It leaves out the energy to form the defect, and any trapping at others.", "method": "Plane-wave PAW DFT in our DFT code, on the host's r²SCAN lattice, with the supercell fixed and all atoms free. Forms were relaxed from many starts and joined by climbing-image elastic bands, in r²SCAN at 420 eV, in 96 sites with one mean-value k-point. The search then went on from its low forms and hops in 288 sites with the Γ point. In all it took 55 relaxations and 29 bands in r²SCAN. r²SCAN's barrier is from single points on the deciding structures, at 520 eV with one mean-value k-point. HSE06's adds to each of those the change from r²SCAN to HSE06 in the 96-site cell, where both relaxed the forms and the bands. HSE06 had no search of its own. The barrier has no spin polarisation. Single points at 420 eV, with the searches' k-points, then tested the lowest form and the highest saddle against r²SCAN's triplet and, if that lay under 2.5 eV above, against a start with opposite spins. Warnings about magnetism can come from those. There is no zero-point, thermal, spin–orbit or added dispersion term.", "known_errors": "Against measured barriers of interstitials, r²SCAN missed 13 in covalent semiconductors, mostly silicon, by 0.11 eV on average (at worst 0.75 too low); 5 of H, Li and He in TiO₂, SnO₂ and In₂O₃ by 0.42 eV on average (at worst 1.15 too low); and 10 loosely measured ones, most in nitrides, by 0.43 eV on average (at worst 1.15 too low). HSE06 did about as well. None was of a halogen or in HfO₂, ZrO₂ or Al₂O₃, and a measured barrier can include trapping or be along a harder direction. The search can miss a lower form or path. A second one, with other random starts and twice the effort, moved 3 of 97 barriers by over 0.1 eV. VASP, on the same structures, came within 0.02 eV of 18 r²SCAN barriers of closed-shell defects in hosts with a gap, on average, and 0.11 at worst.", "migration_barrier_eV": {"r2SCAN": 1.52, "HSE06": 1.49}, "r2SCAN_barrier_is_for_travel": "within the (0 0 1) plane", "directions": {"about": "These are r²SCAN's as relaxed, and those by extent count from form A. Directions and planes are in the conventional cell, and stand for their equivalents, which together may span more dimensions than one path does. All but the lowest had a lighter search, and so are upper bounds.", "r2SCAN_barriers_by_extent_of_travel_eV": {"within the (0 0 1) plane": 1.52, "in all three dimensions": 1.94}}, "path": {"about": "Structures and energies here are r²SCAN's as relaxed, before the final single points, and energies count from form A. A letter stands for all of a form's copies by symmetry, and a hop may be taken either way. Up to five of the lowest forms are listed, with those on the path. Other atoms than those named may lie well off their sites.", "forms": {"A": {"r2SCAN_energy_eV": 0.0, "is": "Pd between the sites. Nearest to the guest are 2 O at 2.20 Å and 6 F at 2.51 Å."}, "B": {"r2SCAN_energy_eV": 0.35, "is": "Pd between the sites. Nearest to the guest are 6 O at 2.43 to 2.44 Å, 2 F at 2.61 Å and 6 Y at 2.70 to 2.71 Å."}, "C": {"r2SCAN_energy_eV": 1.6, "is": "Pd on a site of F, with a displaced F atom 2.6 Å from it. Nearest to the guest are 4 F at 2.51 to 2.65 Å, 4 Y at 2.64 to 2.65 Å and 3 O at 2.71 to 2.72 Å."}}, "hops": [{"hop": 1, "between": ["B", "B"], "largest_moves": "Pd by 3.8 Å", "r2SCAN_energies_along_it_eV": [0.35, 0.61, 1.06, 1.43, 1.52, 1.49, 1.3, 0.82, 0.52, 0.35], "is_the_highest": true}], "a_sequence_of_hops_that_repeats": [1], "at_the_highest_saddle": "Nearest to the guest are 2 O at 2.00 Å and 2 Y at 2.41 Å.", "r2SCAN_top_of_the_lowest_path_found_that_passes_through_A_as_relaxed_eV": 1.62}, "r2SCAN_as_relaxed_by_sites_in_the_supercell_eV": {"96": 1.57, "288": 1.52, "96, for the larger cell's form and saddle": 1.57}, "structures": {"about": "The cells are the host's r²SCAN ones. The atoms are those within 4.5 Å of the guest, in Å from it, as r²SCAN relaxed them. The saddle needn't lie beside the lowest form.", "space_group": "R-3m (166)", "conventional_cell_ang": [[3.796, 0.0, 0.0], [-1.898, 3.288, 0.0], [0.0, 0.0, 18.905]], "supercell_ang": [[15.185, 0.0, 0.0], [7.593, 13.151, 0.0], [0.0, 0.0, 18.905]], "lowest_form": ["Pd 0.00 0.00 0.00", "O 0.00 0.00 2.20", "O 0.00 0.00 -2.20", "F -2.09 -1.21 0.69", "F -2.09 1.20 -0.70", "F 0.00 2.41 0.69", "F 2.09 -1.21 0.69", "F 0.00 -2.41 -0.70", "F 2.09 1.21 -0.70", "Y 1.97 1.14 1.74", "Y 0.00 -2.28 1.74", "Y -1.97 1.14 1.74", "Y 0.00 2.28 -1.74", "Y 1.97 -1.14 -1.74", "Y -1.97 -1.14 -1.74", "O 1.92 3.31 2.31", "O 3.82 0.01 2.31", "O 1.90 -3.32 2.31", "O -3.82 0.01 2.31", "O -1.90 -3.32 2.31", "O -1.92 3.31 2.31", "O -1.90 3.32 -2.32", "O 3.82 -0.01 -2.32", "O 1.90 3.32 -2.32", "O 1.92 -3.31 -2.32", "O -3.82 -0.01 -2.32", "O -1.92 -3.31 -2.32"], "highest_saddle": ["Pd 0.00 0.00 0.00", "O -1.00 0.58 1.63", "O 1.00 -0.58 -1.63", "Y -1.18 0.68 -1.98", "Y 1.18 -0.68 1.98", "O 2.85 0.41 0.89", "O -1.07 2.67 -0.89", "O -2.85 -0.41 -0.89", "O 1.07 -2.67 0.89", "Y -0.99 2.74 1.45", "Y 2.87 0.51 -1.45", "Y 0.99 -2.74 -1.45", "Y -2.87 -0.51 1.45", "F 1.17 1.59 2.64", "F 0.80 1.81 -2.64", "F -0.80 -1.81 2.64", "F -1.17 -1.60 -2.64", "O 0.92 3.78 0.86", "O 2.82 2.68 -0.86", "O -0.92 -3.78 -0.86", "O -2.82 -2.68 0.86", "Y 2.83 2.68 1.41", "Y 0.91 3.79 -1.41", "Y -2.83 -2.68 -1.41", "Y -0.91 -3.79 1.41", "F -1.00 0.58 -4.14", "F 1.00 -0.58 4.14", "F -3.02 1.74 2.54", "F 3.02 -1.74 -2.54", "F -3.00 1.73 -2.64", "F 3.00 -1.73 2.64"]}, "warnings_in_any_run_including_those_set_aside": {"cutoff_below_recommended": "The cutoff of 420 eV is below the recommended 500 eV.", "changed_orbitals": "An atom's p, d or f electrons moved to other orbitals or atoms between two SCF runs.", "neb_end_point": "The last end point is at least 1.607 eV higher than another geometry on the same side of the energy maximum, so the barrier from this end point is underestimated."}, "run_times": ["a first look at one charge, with several r²SCAN relaxations side by side, in our DFT code (97 atoms): 341 s on 16 vCPUs (AMD EPYC).", "a stretch of the search, which is many r²SCAN relaxations and elastic bands, in our DFT code, 2 runs (97 to 289 atoms): 3,974 to 4,721 s each on 16 vCPUs (AMD EPYC).", "r²SCAN single point, in our DFT code, 2 runs (97 atoms): 28 to 30 s each on 16 vCPUs (AMD EPYC).", "r²SCAN single point, at the higher cutoff and on the finer mesh, in our DFT code, 3 runs (289 atoms): 119 to 139 s each on 16 vCPUs (AMD EPYC).", "relaxations in r²SCAN and then in HSE06, in our DFT code (97 atoms): 93 s on 16 vCPUs (AMD EPYC).", "elastic bands in r²SCAN and then in HSE06, with their ends' relaxations, in our DFT code, 2 runs (97 atoms): 585 to 713 s each on 16 vCPUs (AMD EPYC).", "HSE06 single point, in our DFT code (97 atoms): 89 s on 16 vCPUs (AMD EPYC).", "r²SCAN single points that test a closed shell against spin-polarised states, in our DFT code, 3 runs (97 to 289 atoms): 62 to 343 s each on 16 vCPUs (AMD EPYC)."]}